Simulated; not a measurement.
{"formula": "Mn3In2Cl8", "space_group": "C2/m", "property": "magnetic ordering temperature, exchange couplings and magnons", "method": {"name": "r²SCAN+U+rVV10 (U = 1.7 eV on Mn) fit to collinear orders' energies, with a classical Monte Carlo", "program": "The DFT code and UppASD 6.0.2", "known_error": "On oxides and fluorides with a U it was mostly too low, and came within a quarter of the measured ordering temperature for 7 of 9 in our first test but only 1 of 11 in a second, where it gave 0.1 to 2 times the measured one, and it was far too high for a ferromagnetic iodide."}, "notes": ["The couplings are from the energies of collinear orders, with the relaxed crystal held. 19 runs were made, in cells of up to 26 atoms. The k-meshes have 18 to 30 points.", "The Curie–Weiss temperature is much rougher than an ordering temperature, and can have the wrong sign where couplings compete.", "With the same couplings, quantum spins S would have mean-field and Curie–Weiss temperatures (S + 1)/S times as large as these classical ones.", "With a U the couplings and magnons may still be too strong. Classical spins order too low, which can hide that in the temperature.", "An element's sites are numbered as they come in the structure.", "The remaining notes are on the crystal's structure and ground state.", "In our tests on five chlorides and bromides, the gap in r²SCAN with a U was up to 1.5 eV too narrow.", "r²SCAN+U+rVV10 can choose the wrong magnetic order, or give one to a crystal that really has none."], "caution": "Some of these results are doubtful; see the notes after them.", "structure": {"cell": {"a": 15.397, "b": 7.456, "c": 6.481, "beta": 107.14}, "sites": [["Mn", "2a", 0, 0, 0], ["Mn", "4h", 0, 0.2587, 0.5], ["In", "4i", 0.2745, 0, 0.8404], ["Cl", "4i", 0.0953, 0, 0.3982], ["Cl", "4i", 0.3955, 0, 0.5558], ["Cl", "8j", 0.0935, 0.2376, 0.8908]], "relaxed_in": "r²SCAN+U+rVV10 (U = 1.7 eV on Mn)", "starting_structure": "a calculated one from the Alexandria database"}, "values": {"neel_temperature_K": null}, "ground_state": {"method": "r²SCAN+U+rVV10", "program": "dft", "energy_above_hull_meV_per_atom": 38, "magnetic_order": "antiferromagnetic"}, "notes_on_the_results": {"notes": ["The fit is too poor for any of the figures below to be given as a value. Such a misfit comes from couplings of more than two spins, from orbitals that are filled differently in different orders, or from longer couplings than could be fitted.", "They are fitted to E = −Σ J e·e over pairs of unit vectors, so a positive J favours parallel spins. There are 8 couplings, out to 7.6 Å, which take in those of longer bonds. Of the couplings, 5 are too small to tell from none, and taken as none. The fit has no separate term for 2 bonds within that reach, the shortest at 7.46 Å, so their couplings are either missing or taken in by others. The fit misses the energies by 0.27 meV per spin, where those energies span 3.9 meV per spin. The spins are Mn1 5.0 and Mn2 5.0 μB, by the orders' net moments.", "The chief couplings in meV, each with the first atom's number of such neighbours and how their spins lie: Mn2–Mn2 −0.93 (1 at 3.60 Å, opposed), +0.59 (1 at 3.86 Å, parallel); Mn1–Mn2 +1.08 (4 at 3.77 Å, parallel).", "All of one atom's couplings add up to: Mn1 +4.32, Mn2 +3.68 meV. In such a sum each counts as positive where it favours this order. In the model, parallel spins lie 0.62 meV per spin above this order, with the structure held.", "In the model this order is stable against every small turn, so no spiral, canting or other order lies lower.", "In a classical Monte Carlo (UppASD) it orders at 5.5 K, against 15 K in mean field. In one direction its order has next to no stiffness, since its layers or chains are hardly coupled or since couplings cancel, and a lone layer or chain of such spins never quite orders. So the Monte Carlo's figure is only an estimate: the temperature at which the order spreads across the finite sample that was simulated, or across one of its layers. Whether and where the real crystal orders would depend on its anisotropy and on quantum fluctuations, which are left out. The Curie–Weiss temperature is +10 K for these classical spins.", "Magnons, by UppASD's linear spin-wave theory without anisotropy: their band is 2.7 meV wide, and long waves travel at 0.25 km/s in the fastest direction. The long waves' speed in the slowest direction couldn't be settled."]}, "run_times": {"this_property": ["r²SCAN+U+rVV10 single point, 17 runs (26 atoms, 18 k-points, spin-polarised): 8 to 35 s each on 16 vCPUs, summing to 5.5 min.", "r²SCAN+U+rVV10 single point, 2 runs (13 atoms, 30 k-points, spin-polarised): 28 to 29 s each on 4 vCPUs (Intel Xeon).", "UppASD, classical Heisenberg Monte Carlo temperature scan with the model's ground state and spin waves (6 spins and 12 couplings per cell, supercells of some thousands of spins): 32 s on 16 vCPUs (AMD EPYC).", "Together these used 1.7 vCPU-hours."]}}